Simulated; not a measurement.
{"material": "amorphous Ta₀.₆Sm₀.₄O₂.₁ on GaN", "family": "amorphous insulators on GaN and silicon carbide", "design": {"channel": "GaN", "host": "Ta", "guest": "Sm", "share": 0.4, "nitrogen": 0}, "what": "one cell of amorphous Ta₀.₆Sm₀.₄O₂.₁", "formula": "Sm12Ta18O63", "method": "Quenched from the melt with the learned potential PET-MAD, which also gave the vibrations, and relaxed with its cell in r²SCAN (our DFT code). The gap with vibrations is from one snapshot, so its difference from the gap at rest is noisy. A gap is at Γ. It passes over one filled level for every 20 anions, and up to as many empty ones that are spread over fewer than ten atoms. The optical permittivity is from r²SCAN in VASP.", "check_against_measurements": {"summary": "Barriers for holes were compared with 18 photoemission values from three groups, mostly of simple oxides on GaN. A change of insulator within one group's values was 0.63 eV off, against 1.03 eV for predicting no change, but among the metal oxides alone it was hardly better than predicting no change. Barriers for electrons failed the same check (1.6 eV off, no better than no change), and oxynitrides, the interface's own dipole and the other properties are unchecked.", "properties": {"barrier for holes": {"bar": "missed, with an error in a change of 0.63 eV, where 0.5 was allowed and predicting no change gives 1.03", "least_change_taken_as_resolved": "0.65 eV"}}, "failed": {"barrier for electrons": "an error in a change of 1.63 eV, against a bar of 0.50 and 1.60 for predicting no change"}}, "known_limit": "Against 12 measured cases on GaN and SiC, ten of this method's conduction edges were within about 0.8 eV, as often high as low. MgO's was about 3 eV too low, and that of an oxide of Al and Ti 1.5 eV too high. So a change in the barrier for electrons between insulators was no better than predicting none. Where our DFT code holds a lanthanide's 4f shell in the core, it uses pslibrary's PAW files with an added f projector. That projector was set by agreement with VASP, so a repeat in VASP isn't wholly independent.", "caveats": ["The learned potential treated Sm as Y. DFT has Sm with its 4f shell in the core, so the edges leave out any 4f levels.", "By our own rule, a cell is partly crystallised if its cations' strongest Bragg peak is over half a perfect crystal's. Glassy ones have 0.15 to 0.4 of it, and some lie between.", "The hybrid's gaps of these glasses can miss those of real films by about 2 eV either way. Silica's is 9.9 eV against a measured 8.9 (Afanas'ev and Stesmans, 2000), and MgO's barriers on GaN are 2.3 eV for holes and 0.1 for electrons, against a measured 1.2 and 2.8 (Supardan and colleagues, 2019)."], "quench_ps": 13.8, "partly_crystallised": false, "density_g_cm3": 6.841, "optical_permittivity_zz": 3.663, "gap_ev": {"r2scan": 4.376, "hse06": 5.455, "dielectric_dependent_pbe0": 6.44, "dielectric_dependent_pbe0_with_vibrations": 5.909}, "cations": {"Sm": {"anions_around": 6.667, "median_bond_angstrom": 2.38}, "Ta": {"anions_around": 5.556, "median_bond_angstrom": 1.949}}, "largest_force_left_ev_angstrom": 0.243, "structure_from_learned_potential": {"lattice_angstrom": [[11.365, 0.0, 0.0], [0.0, 11.365, 0.0], [0.0, 0.0, 11.365]], "sites_fractional": [["Sm", 0.9611, 0.0337, 0.5848], ["O", 0.1496, 0.529, 0.5108], ["Ta", 0.6327, 0.9334, 0.506], ["Sm", 0.6858, 0.6788, 0.2927], ["O", 0.5533, 0.0803, 0.6179], ["Sm", 0.0266, 0.7403, 0.949], ["Ta", 0.6588, 0.5462, 0.6086], ["Ta", 0.3305, 0.6296, 0.8323], ["O", 0.9223, 0.453, 0.4988], ["Sm", 0.2593, 0.1787, 0.5119], ["O", 0.8671, 0.7472, 0.2568], ["O", 0.004, 0.1499, 0.9178], ["Ta", 0.4539, 0.6234, 0.0889], ["O", 0.3373, 0.5109, 0.3582], ["O", 0.8998, 0.1921, 0.6774], ["O", 0.4922, 0.5549, 0.591], ["O", 0.3738, 0.9579, 0.7392], ["Ta", 0.333, 0.5184, 0.5452], ["O", 0.9485, 0.8973, 0.056], ["O", 0.8715, 0.6284, 0.0228], ["Ta", 0.9174, 0.0184, 0.9331], ["O", 0.5616, 0.3625, 0.3297], ["Sm", 0.2028, 0.4722, 0.0282], ["O", 0.2595, 0.0636, 0.9257], ["O", 0.4203, 0.1957, 0.0418], ["O", 0.4302, 0.7318, 0.951], ["O", 0.006, 0.4552, 0.7694], ["O", 0.3837, 0.5135, 0.9353], ["Ta", 0.4675, 0.1182, 0.7499], ["Ta", 0.9805, 0.8588, 0.2225], ["O", 0.7939, 0.6517, 0.6188], ["Sm", 0.5289, 0.847, 0.8225], ["O", 0.1509, 0.1396, 0.1592], ["Ta", 0.2597, 0.1922, 0.0347], ["O", 0.7084, 0.7877, 0.886], ["O", 0.5149, 0.7121, 0.2088], ["Ta", 0.7382, 0.6328, 0.9192], ["Ta", 0.8246, 0.8082, 0.7015], ["O", 0.6751, 0.5627, 0.4408], ["Ta", 0.068, 0.3961, 0.4403], ["O", 0.8048, 0.5162, 0.2388], ["O", 0.293, 0.619, 0.1411], ["O", 0.7761, 0.0759, 0.9808], ["O", 0.5619, 0.0247, 0.3832], ["O", 0.6262, 0.6026, 0.0295], ["O", 0.2815, 0.3443, 0.1515], ["O", 0.9058, 0.6965, 0.804], ["O", 0.4789, 0.4668, 0.1525], ["O", 0.1219, 0.0805, 0.6944], ["O", 0.6741, 0.5541, 0.7871], ["Ta", 0.3987, 0.3822, 0.2714], ["Sm", 0.9879, 0.5776, 0.6439], ["O", 0.2787, 0.5326, 0.7051], ["O", 0.6991, 0.822, 0.414], ["Ta", 0.95, 0.5665, 0.1748], ["O", 0.0827, 0.9122, 0.8843], ["O", 0.334, 0.1925, 0.6981], ["O", 0.7046, 0.3934, 0.5961], ["O", 0.2962, 0.7043, 0.4882], ["O", 0.6331, 0.1725, 0.1848], ["O", 0.6651, 0.8521, 0.6719], ["O", 0.0581, 0.7048, 0.1401], ["Sm", 0.2046, 0.6638, 0.312], ["O", 0.1091, 0.8353, 0.3169], ["O", 0.1682, 0.2852, 0.3513], ["O", 0.7712, 0.023, 0.5523], ["O", 0.9514, 0.0229, 0.2577], ["O", 0.489, 0.8523, 0.5414], ["O", 0.3456, 0.362, 0.5283], ["O", 0.7005, 0.2173, 0.4359], ["O", 0.4014, 0.2144, 0.3314], ["O", 0.0184, 0.4573, 0.08], ["Sm", 0.6053, 0.1641, 0.9926], ["Ta", 0.2018, 0.9765, 0.7895], ["O", 0.4079, 0.7316, 0.723], ["O", 0.8749, 0.9545, 0.7826], ["O", 0.083, 0.0912, 0.4371], ["Ta", 0.3298, 0.8414, 0.5822], ["O", 0.1829, 0.6427, 0.9037], ["Ta", 0.0497, 0.1611, 0.294], ["Sm", 0.7643, 0.3939, 0.3897], ["O", 0.1062, 0.3018, 0.5709], ["Sm", 0.0539, 0.2757, 0.7662], ["O", 0.2858, 0.9788, 0.512], ["O", 0.5259, 0.0253, 0.8885], ["O", 0.059, 0.5307, 0.3027], ["O", 0.1987, 0.304, 0.9305], ["Sm", 0.7177, 0.2013, 0.637], ["O", 0.9387, 0.8343, 0.5915], ["O", 0.946, 0.2878, 0.3302], ["O", 0.5871, 0.2281, 0.7998], ["Ta", 0.5736, 0.1829, 0.3319], ["O", 0.1963, 0.8319, 0.699]]}, "structure_after_r2scan": {"lattice_angstrom": [[11.256, 0.201, -0.306], [0.201, 11.791, 0.162], [-0.306, 0.162, 11.115]], "sites_fractional": [["Sm", 0.0023, 0.984, 0.5746], ["O", 0.1591, 0.5292, 0.5025], ["Ta", 0.6104, 0.9495, 0.5136], ["Sm", 0.6748, 0.7037, 0.2872], ["O", 0.5504, 0.1017, 0.6448], ["Sm", 0.9859, 0.7581, 0.9141], ["Ta", 0.6568, 0.5262, 0.5915], ["Ta", 0.2951, 0.6584, 0.835], ["O", 0.9258, 0.4572, 0.499], ["Sm", 0.2891, 0.2088, 0.49], ["O", 0.8135, 0.84, 0.2291], ["O", 0.0105, 0.1597, 0.9338], ["Ta", 0.4214, 0.6762, 0.0977], ["O", 0.357, 0.5021, 0.3745], ["O", 0.936, 0.1333, 0.6946], ["O", 0.4939, 0.5514, 0.6033], ["O", 0.3717, 0.9416, 0.7646], ["Ta", 0.3368, 0.5161, 0.5497], ["O", 0.9167, 0.9377, 0.0023], ["O", 0.8633, 0.5799, 0.9892], ["Ta", 0.9233, 0.0527, 0.8626], ["O", 0.5925, 0.3473, 0.2415], ["Sm", 0.1832, 0.444, 0.9816], ["O", 0.3071, 0.0472, 0.9736], ["O", 0.4657, 0.1634, 0.1333], ["O", 0.3654, 0.7811, 0.9508], ["O", 0.0715, 0.3998, 0.8145], ["O", 0.3538, 0.5625, 0.9667], ["Ta", 0.448, 0.0999, 0.7705], ["Ta", 0.9499, 0.8964, 0.1802], ["O", 0.7447, 0.6572, 0.5996], ["Sm", 0.5469, 0.8272, 0.8431], ["O", 0.1887, 0.1505, 0.1766], ["Ta", 0.3075, 0.1809, 0.0699], ["O", 0.7478, 0.7485, 0.848], ["O", 0.5236, 0.7757, 0.1704], ["Ta", 0.7176, 0.6051, 0.9047], ["Ta", 0.8208, 0.7897, 0.6603], ["O", 0.6501, 0.5454, 0.4196], ["Ta", 0.0652, 0.4065, 0.4296], ["O", 0.8043, 0.5457, 0.2295], ["O", 0.2852, 0.6844, 0.1809], ["O", 0.7693, 0.1208, 0.8546], ["O", 0.5332, 0.0509, 0.3885], ["O", 0.5806, 0.6511, 0.9762], ["O", 0.3251, 0.3565, 0.1367], ["O", 0.9331, 0.6777, 0.7369], ["O", 0.4926, 0.5449, 0.1838], ["O", 0.1118, 0.0109, 0.7955], ["O", 0.6864, 0.5124, 0.7776], ["Ta", 0.4305, 0.4078, 0.2573], ["Sm", 0.0532, 0.5354, 0.6844], ["O", 0.2679, 0.5488, 0.7105], ["O", 0.6521, 0.8292, 0.4269], ["Ta", 0.9487, 0.5643, 0.1576], ["O", 0.1412, 0.8597, 0.9937], ["O", 0.3003, 0.1547, 0.6927], ["O", 0.7159, 0.3768, 0.5832], ["O", 0.2993, 0.7041, 0.5108], ["O", 0.6927, 0.1252, 0.1936], ["O", 0.6579, 0.8652, 0.6718], ["O", 0.9901, 0.718, 0.1229], ["Sm", 0.1757, 0.6943, 0.3388], ["O", 0.0693, 0.8538, 0.295], ["O", 0.1696, 0.3047, 0.3387], ["O", 0.7591, 0.0216, 0.5403], ["O", 0.9614, 0.0586, 0.2185], ["O", 0.4449, 0.9041, 0.5466], ["O", 0.3533, 0.3655, 0.576], ["O", 0.6964, 0.2188, 0.4226], ["O", 0.4304, 0.2679, 0.3584], ["O", 0.0299, 0.443, 0.0963], ["Sm", 0.6303, 0.1386, 0.0002], ["Ta", 0.2325, 0.9255, 0.8843], ["O", 0.4163, 0.7206, 0.7326], ["O", 0.909, 0.9041, 0.7598], ["O", 0.0955, 0.1083, 0.4287], ["Ta", 0.3195, 0.8325, 0.6128], ["O", 0.1344, 0.6204, 0.8807], ["Ta", 0.0558, 0.1771, 0.2832], ["Sm", 0.7652, 0.3916, 0.3706], ["O", 0.1154, 0.3121, 0.5662], ["Sm", 0.1192, 0.2241, 0.7674], ["O", 0.1884, 0.9181, 0.5543], ["O", 0.5486, 0.0045, 0.8971], ["O", 0.0502, 0.5469, 0.3034], ["O", 0.2474, 0.2667, 0.9358], ["Sm", 0.7371, 0.1846, 0.6371], ["O", 0.9099, 0.8245, 0.5325], ["O", 0.9483, 0.3014, 0.3219], ["O", 0.4939, 0.2193, 0.8644], ["Ta", 0.586, 0.1781, 0.3006], ["O", 0.2051, 0.7979, 0.7632]]}, "run_times": ["r²SCAN and HSE06 on the channel's crystal in our DFT code (4 atoms): 11 s on 16 vCPUs (Intel Xeon).", "melt, quench and vibrations of the glass with PET-MAD, 6 runs (93 atoms): 1,441 to 2,507 s each on 4 vCPUs (AMD EPYC).", "r²SCAN relaxation of the glass in our DFT code, 6 runs (93 atoms): 214 to 911 s each on 16 vCPUs (Intel Xeon).", "levels of the glass in our DFT code, once with HSE06 and twice with dielectric-dependent PBE0, 6 runs (93 atoms): 222 to 548 s each on 16 vCPUs (AMD EPYC, Intel Xeon).", "melt and quench of the insulator on the channel with PET-MAD, 10 runs (276 atoms): 1,202 to 2,524 s each on 16 vCPUs (AMD EPYC).", "r²SCAN relaxation of the stack in our DFT code, 10 runs (366 atoms): 435 to 1,155 s each on 16 vCPUs (Intel Xeon)."]}